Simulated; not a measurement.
{"formula": "Ba2Cu2CoO2S2", "space_group": "I4/mmm", "property": "magnetic ground state among collinear orders", "method": {"name": "r²SCAN", "program": "dft", "known_error": "On insulators without a U in our tests, it told rightly whether a magnet has a net moment or is an antiferromagnet in 124 of 135, missed measured ordered moments by 0.4 μB on average, and gave an order to 9 of 22 that really have none. Its competing phases and elements may have used one too. Put on one zero, their energies agreed within 0.13 meV per atom in nine of ten, but about one magnetic run in fifty ended in another state."}, "notes": ["The moments are spins alone, and a site's is that within a sphere whose radius is about 0.4 of its atom's shortest bond.", "r²SCAN puts the magnetic metals Cr, Fe and Co too low in energy beside many of their compounds, so this crystal's energy above the hull may be too high."], "caution": "Some of these results are doubtful; see the notes after them.", "structure": {"cell": {"a": 4.006, "c": 19.366}, "sites": [["Ba", "4e", 0, 0, 0.4036], ["Cu", "4d", 0, 0.5, 0.25], ["Co", "2a", 0, 0, 0], ["O", "4c", 0, 0.5, 0], ["S", "4e", 0, 0, 0.1812]], "relaxed_in": "r²SCAN", "starting_structure": "a calculated one from the Materials Project"}, "values": {"magnetic_order": "antiferromagnetic", "kind_of_order_is_decided_in_this_method": true, "net_moment_μB_per_formula_unit": 0.0, "site_moments_μB": {"Co": [2.38, -2.38]}, "list_of_orders": [{"order": "the ground state's order (spins opposed in all of the Co–Co pairs at 4.00 Å and half at 10.11 Å)", "energy_meV_per_magnetic_atom": -290}, {"order": "spins opposed in half of the Co–Co pairs at 4.00 Å and half at 10.11 Å", "energy_meV_per_magnetic_atom": -161}, {"order": "parallel spins", "energy_meV_per_magnetic_atom": 0}, {"order": "spins opposed in none of the Co–Co pairs at 4.00 Å and all at 10.11 Å", "energy_meV_per_magnetic_atom": 0.7}]}, "ground_state": {"method": "r²SCAN", "program": "dft", "energy_above_hull_meV_per_atom": 90}, "notes_on_the_results": {"notes": ["By their coarse meshes of k-points, the list's energies can be several meV off.", "Spins are opposed in all of the Co–Co pairs at 4.01 Å and in none at 5.67 Å. The spins form alternating (110) layers, 2.8 Å apart. The pairs that O bridges at over 140° are Co–O–Co at 4.01 Å (180°), all opposed.", "This is the lowest state found from nine collinear starts. The list's distances and energies, per Co, are from rougher runs with fewer k-points, on the structure to which parallel spins first relaxed. With the two compared states relaxed and with the full k-points, this state lies 121 meV per Co below parallel spins. The list leaves out the state without moments, which lies at +726. In the list, the states at 0 and +0.7 are metals.", "The starting structure's symmetry leaves electrons in a partly filled degenerate level, which this order's lower symmetry splits. Parallel spins weren't found with it split alike, so the difference between the two isn't a coupling of spins alone.", "In its magnetic order, a distortion strains the crystal by up to 0.9%, which is averaged out in the structure that is given.", "Without a U, the gap in r²SCAN of a compound with moments on an open d shell can be several times too narrow."]}}